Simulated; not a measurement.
{"formula": "La2MoN4", "space_group": "P2_1/c", "property": "band gap under pressure", "method": {"name": "r²SCAN, from cells of slightly less and more volume with the shape and atoms relaxed, at 0 K", "program": "dft", "known_error": "In our tests of r²SCAN on nine mostly stiff crystals without moments, the gap's dE/d ln V was on average 1.0 eV from the measured one and its dE/dP 7 meV per GPa, though a soft crystal's error per GPa can be many times that."}, "notes": ["The remaining notes are on the crystal's structure and ground state.", "The gap in r²SCAN is typically 20 to 30% too narrow, by our tests."], "caution": "Some of these results are doubtful; see the notes after them.", "values": {"gap_slope_with_pressure_meV_per_GPa": -1.6, "gap_slope_with_log_volume_eV": 0.2, "least_direct_gap_slope_with_log_volume_eV": 0.2, "hydrostatic_bulk_modulus_GPa": 122}, "structure": {"cell": {"a": 5.995, "b": 7.397, "c": 11.405, "beta": 117.04}, "sites": [["La", "4e", 0.0249, 0.0055, 0.3011], ["La", "4e", 0.2977, 0.6591, 0.5682], ["Mo", "4e", 0.3506, 0.218, 0.585], ["N", "4e", 0.1309, 0.1671, 0.1362], ["N", "4e", 0.266, 0.5196, 0.0572], ["N", "4e", 0.2794, 0.1773, 0.9234], ["N", "4e", 0.3108, 0.7473, 0.7971]], "relaxed_in": "r²SCAN", "starting_structure": "a guess, made by putting other elements into another crystal's structure, and relaxing or resizing it with learned potentials"}, "ground_state": {"method": "r²SCAN", "program": "dft", "energy_above_hull_meV_per_atom": 0, "band_gap_eV": 2.19, "magnetic_order": "none"}, "notes_on_the_results": {"notes": ["With 2% less and more volume (steps of 0.02 in ln V), and the shape and atoms relaxed, the pressure changes by +2.56 and −2.32 GPa, which is a bulk modulus of 122 GPa. Each 1% of volume changes a by 0.36%, b by 0.28% and c by 0.38%, and the angles too.", "The r²SCAN gap changes by −1 meV when squeezed and by +7 meV when stretched, so dE/d ln V is 0.20 eV and dE/dP is −1.6 meV per GPa. The two sides differ, so that slope is rough.", "The gap stays direct, so the least direct gap has nearly the same slope.", "A slope of under 1 eV in the volume is within the method's error, so even its sign is unsure."]}, "run_times": {"this_property": ["r²SCAN relaxation in a fixed cell, 9 runs (28 atoms, 90 k-points): from 19 s (4 steps) to 3.0 min (5 steps) on 16 vCPUs, summing to 9.9 min.", "r²SCAN single point with band energies, 3 runs (28 atoms, 24 k-points, bands at 30 k-points): 16 to 20 s each on 16 vCPUs (Intel Xeon), summing to 53 s.", "Together these used 2.9 vCPU-hours."]}}